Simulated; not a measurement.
{"formula": "SrAgScSe3", "space_group": "P2_1/m", "property": "Bader charges", "method": {"name": "r²SCAN, with Bader's analysis of the density", "program": "our DFT code", "known_error": "In our tests on over 100 crystals, our DFT code's and VASP's mean charges of an element differed by 0.01 e in the median, and by about 0.3 e at most, in perchlorates, where our DFT code's match a calculation with all the electrons."}, "notes": ["Sites are numbered by element in the order of the structure's list, and are given only where an element's atoms differ by 0.05 e or more.", "A Bader charge is not an oxidation state: in a salt it's usually smaller, and in an alloy it also counts how the atoms share the space.", "Our own script averages the atoms' charges, and gives any maximum of the density on a bond between two like atoms of a non-metal or metalloid to those atoms.", "The remaining notes are on the crystal's structure and ground state.", "r²SCAN puts Cu's and Ag's filled d levels too high, so such a compound's gap is typically 0.6 to 1.1 eV too narrow, and can close."], "structure": {"cell": {"a": 8.125, "b": 4.069, "c": 9.232, "beta": 105.75}, "sites": [["Ag", "2e", 0.0919, 0.25, 0.089], ["Sr", "2e", 0.212, 0.25, 0.7521], ["Sc", "2e", 0.6774, 0.25, 0.6604], ["Se", "2e", 0.1021, 0.25, 0.3728], ["Se", "2e", 0.5551, 0.25, 0.3545], ["Se", "2e", 0.7231, 0.25, 0.9675]], "relaxed_in": "r²SCAN", "starting_structure": "a calculated one from the Alexandria database"}, "values": {"mean_charges_e": {"Ag": 0.14, "Sr": 1.53, "Sc": 1.81, "Se": -1.16}, "charges_of_unlike_sites_e": {"Se1": -1.2, "Se2": -1.3, "Se3": -0.97}, "mean_basin_volumes_Å3": {"Ag": 19.0, "Sr": 19.4, "Sc": 11.0, "Se": 32.5}}, "ground_state": {"method": "r²SCAN", "program": "our DFT code", "energy_above_hull_meV_per_atom": 18, "magnetic_order": "none"}, "run_times": {"this_property": ["Our DFT code, r²SCAN single point with Bader charges (12 atoms, 144 k-points): 34 s on 4 vCPUs (AMD EPYC)."]}}